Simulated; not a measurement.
{"formula": "Tl4SnS4", "space_group": "P2_1/c", "property": "refractive index and optical absorption", "method": {"name": "r²SCAN+rVV10 by independent particles, moved to HSE06's gap, without excitons, local fields, phonons or spin–orbit coupling", "program": "dft", "known_error": "In our tests on 54 crystals with direct gaps over 1.2 eV, it missed the refractive index measured below the gap by 3% on average, while Abbe numbers were about a quarter too high, and absorption near the edge was often only half the measured."}, "notes": ["If p, d or f levels of Tl form a band edge, spin–orbit coupling mixes them, which can brighten a weak or forbidden transition, though not one that parity forbids, and can shrink the spread between polarisations.", "The onsets share the error of HSE06's gap. In our tests on 56 compounds of Tl, Pb or Bi, HSE06 without spin–orbit coupling missed the measured gap by 0.5 eV on average, and was usually too wide.", "The remaining notes are on the crystal's structure and ground state.", "The gap in r²SCAN+rVV10 is typically 20 to 30% too narrow, by our tests.", "With spin–orbit coupling a gap in r²SCAN+rVV10 is usually too narrow, so it needn't be nearer the real one than the gap without."], "caution": "Some of these results are doubtful; see the notes after them.", "structure": {"cell": {"a": 8.313, "b": 8.215, "c": 15.312, "beta": 103.65}, "sites": [["Tl", "4e", 0.0269, 0.0184, 0.1227], ["Tl", "4e", 0.1996, 0.101, 0.6344], ["Tl", "4e", 0.3903, 0.6731, 0.6129], ["Tl", "4e", 0.3964, 0.7032, 0.3609], ["Sn", "4e", 0.2084, 0.1157, 0.3793], ["S", "4e", 0.0559, 0.6869, 0.2171], ["S", "4e", 0.1762, 0.6196, 0.9674], ["S", "4e", 0.3025, 0.1481, 0.9687], ["S", "4e", 0.405, 0.0545, 0.2913]], "relaxed_in": "r²SCAN+rVV10", "starting_structure": "a measured one from the Crystallography Open Database"}, "values": {"refractive_index_at_long_wavelengths": 2.82, "electronic_permittivity": 7.94, "refractive_index_at_589_nm": 3.24, "refractive_index_at_589_nm_by_polarisation": {"at 20° from c": 3.14, "at 34° from a": 3.29, "along b": 3.3}, "birefringence_at_long_wavelengths": 0.096, "birefringence_at_589_nm": 0.159, "abbe_number": null, "onset_of_direct_absorption_at_1_per_μm_eV": 2.31, "onset_above_band_gap_eV": 0.17, "onset_of_direct_absorption_at_10_per_μm_eV": 2.51, "direct_absorption_at_589_nm_per_μm": 0, "efficiency_of_an_ideal_solar_cell_0.5_μm_thick_by_direct_absorption_percent": 15.2}, "ground_state": {"method": "r²SCAN+rVV10", "program": "dft", "energy_above_hull_meV_per_atom": 0, "magnetic_order": "none"}, "notes_on_the_results": {"notes": ["Every transition is moved up by 0.36 eV, which makes the least direct gap 2.24 eV, as in HSE06. The band gap in HSE06 is 2.14 eV, and without phonons nothing is absorbed between the two.", "The transition across r²SCAN+rVV10's least direct gap, at Γ, is forbidden or nearly so: its Kane energy 2|p|²/m is under 0.01 eV. The first transition at that point whose mean Kane energy is 1 eV or more lies 0.45 eV higher.", "Some polarisation reaches 1 per μm at 2.26 eV, and at 2.36 eV all of them do, a spread of 0.10 eV. The first polarisation lies nearly perpendicular to the bc plane and the last along b, 90° apart.", "Up to 9 eV, the mean ε₂, smoothed by 0.1 eV, has a peak of 12 at 4.4 eV.", "The mean index rises by 0.4769 from 656 to 486 nm, for an Abbe number of 4.7, which doesn't count, since the crystal absorbs at or near those wavelengths.", "Sunlight (AM1.5G) offers 11.8 mA/cm² above the band gap of 2.14 eV, of which a film 500 nm thick on a mirror, with no reflection at its front, absorbs 9.0 by direct transitions. With only the radiative loss of a perfect absorber with that gap, a film's efficiency would be 15.2%.", "Spin–orbit coupling, which is left out, narrows the least direct gap by 0.15 eV, and may move the onsets by as much. The absorption at 589 nm could then be much stronger.", "The remaining notes are on the crystal's structure and ground state.", "The ground state's band edges weren't searched for again with spin–orbit coupling, so its gap with that may be too wide."]}, "run_times": {"this_property": ["HSE06 single point with band energies (36 atoms, 9 k-points, bands at 10 k-points): 63 s on 32 vCPUs (AMD EPYC).", "r²SCAN+rVV10 single point with independent-particle optics (36 atoms, 24 k-points, 12-point k-mesh for the optics, 359 bands, k·p interpolation between the k-points): 73 s on 16 vCPUs (AMD EPYC).", "r²SCAN+rVV10 single point with independent-particle optics (36 atoms, 24 k-points, 1 k-point for the optics, 65 empty bands): 50 s on 16 vCPUs (AMD EPYC).", "Together these used 66 vCPU-minutes."]}}